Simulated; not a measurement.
{"formula": "SnTe3O8", "space_group": "Ia-3", "property": "point defect", "of": {"defect": "Er on Te's site"}, "method": {"name": "r²SCAN supercell at one k-point, searched from several starting structures in PBEsol, corrected for its size, and set against HSE06's band edges, with the 4f electrons of Er held in the core, as many as Er³⁺ has", "program": "VASP 6.6.1, with our DFT code for the band edges and the permittivity, and pydefect 0.10.1 for the correction", "known_error": "This sort of defect wasn't checked systematically, but donors' levels deeper than 0.1 eV were 0.4 eV from measured ones on average, and anion vacancies' 0.6 eV; any level at which the 4f shell of Er gains or loses an electron is missing, and so is any charge that needs one, and localised holes were up to 0.8 eV too deep; formation energies were 0.5 eV off for Schottky and Frenkel pairs, nearly all in halides, and a like calculation of neutral oxygen vacancies was 0.8 eV off."}, "notes": ["The 4f electrons of Er are held in the core, so any band edge, level or trapping that they would bring is left out.", "This Er has no valence electron left to give once the defect's charge is −1, so at +3 the further holes are on the host's atoms. Only the nearest neighbours are listed, so longer bonds may be left out. HSE06 often makes so wide a gap too narrow, by a few tenths of an eV or, in the widest, by over 2 eV, so levels may lie further from one edge or both than is given, and one just inside the true gap may be missed. The edges' error also passes into the formation energies of charged states, and of those with a shallow or localised carrier.", "The remaining notes are on the crystal's structure and ground state.", "The gap in r²SCAN is typically 20 to 30% too narrow, by our tests."], "structure": {"cell": {"a": 11.256}, "sites": [["Sn", "8a", 0, 0, 0], ["Te", "24d", 0.2024, 0, 0.25], ["O", "16c", 0.1662, 0.1662, 0.1662], ["O", "48e", 0.0674, 0.1391, 0.5966]], "relaxed_in": "r²SCAN", "starting_structure": "a measured one from the Crystallography Open Database"}, "values": {"host_band_gap_eV": 4.65, "stable_charges": [3, 0, -1], "further_charges_may_be_stable": true, "transition_levels": [{"charges": "+3/0", "above_valence_band_eV": 1.33, "below_conduction_band_eV": 3.32}, {"charges": "0/-1", "above_valence_band_eV": 1.46, "below_conduction_band_eV": 3.19, "kind": "hole localised at the defect"}], "formation_energy_with_fermi_level_at_valence_band_top_eV": {"+3": -1.35, "+2": 0.05, "+1": 1.59, "0": 2.65, "-1": 4.12}, "formation_energy_with_fermi_level_in_mid_gap_eV": 1.79, "growth_for_these_energies": {"favours_the_defect": "most", "chemical_potentials_from_elements_at_0_K_eV": {"Er": -9.01, "Te": -1.04}, "in_equilibrium_with": ["O₂ gas at 1000 K and 1 bar", "solid SnO₂ from the Materials Project", "solid Er₂Te₅O₁₃ from the Materials Project"]}, "unpaired_electrons_outside_4f_shells": {"+3": 0, "0": 1, "-1": 0}, "capture_of_a_carrier": {"charge_before": 0, "captures": "electron", "zero_phonon_line_eV": 3.19, "relaxation_energy_eV": 1.42, "mean_phonon_energy_meV": 41, "huang_rhys_factor": 34.5, "classical_barrier_to_nonradiative_capture_eV": 0.55, "emission_peak_if_radiative_eV": 1.77, "emission_width_at_300_K_eV": 0.7}}, "ground_state": {"method": "r²SCAN", "program": "our DFT code", "energy_above_hull_meV_per_atom": 0, "magnetic_order": "none"}, "notes_on_the_results": {"notes": ["Charges from +3 to −1 were calculated, in a supercell of 48 atoms whose images lie 9.7 Å apart. There, at one mean-value k-point, away from Γ, VASP relaxed 17 defect structures with PBEsol, and then, with r²SCAN, the best at each charge that the defect held. A relaxation stops, often at its first step in the second functional, once it is predicted to gain under 4 meV more in the first or 8 meV in the second, and that gain is counted. One that runs out of steps may have up to 50 meV left. The size correction (after Kumagai and Oba) uses a static permittivity of 64.", "Aligned by the mean electrostatic potential, HSE06's valence-band top lies 0.57 eV below r²SCAN's, and its conduction-band bottom 0.26 eV above r²SCAN's, whose gap is 3.82 eV with the supercell's settings. These values leave out spin–orbit coupling, which narrows the ground state's gap by 0.05 eV. Unless it is said below, a deep level stays put while those edges move, so its depth changes by that edge's shift.", "The level (+3/0) takes more than one electron at once (negative U), and there the charge +2 lies 0.07 eV higher and +1 lies 0.27 eV higher. At the level (0/−1) the hole is localised on a single O (one with 1 Er and 1 Sn neighbours). Its energy is taken from the orbital that it empties, in the distorted cell with that orbital filled, since r²SCAN would spread it out, and moves with the valence-band top from r²SCAN to HSE06.", "At a charge of −1, it has 4 O at 2.09 to 2.31 Å, where Te had 4 O at 1.88 to 2.13 Å, and lies 0.3 Å off the site. At a charge of +3, it has 8 O at 2.29 to 2.46 Å, where Te had 4 O at 1.88 to 2.13 Å, and lies 1.1 Å off the site, and one O atom has moved 1.2 Å towards the defect's site, and two O have formed a bond of 1.47 Å. At a charge of 0 the defect has the localised hole. 72% of its orbital is on one O, with 14% on another O nearby. The first O's bond to Sn, of 1.97 Å, lengthens by 0.06 Å, and its bond to Er, of 2.09 Å, lengthens by 0.13 Å. The angle between those two bonds opens from 133° to 149°.", "At a charge of +1 it or the atoms near it can rearrange, but the best such structure that was found misses being stable by 0.27 eV where it comes nearest: it has 6 O at 2.13 to 2.49 Å, where Te had 4 O at 1.88 to 2.13 Å, and lies 0.7 Å off the site, and one O atom has moved 1.0 Å off its site, and two O have formed a bond of 1.52 Å.", "At a charge of 0 the defect can capture an electron from the conduction-band bottom, which frees 3.19 eV. The atoms then move, by 4.8 amu^½ Å in mass-weighted distance, and give 1.42 eV to phonons, so the emission peaks at 1.77 eV. Of that relaxation, 0.47 eV is the correction for the cell's size, mostly for the ions' polarisation beyond it. The motion and its forces are only those within the cell. By the forces that set off that motion, the phonons' mean energy is 41 meV, and so the Huang–Rhys factor is 35. That makes the band 0.57 eV wide at half its height in the cold, and 0.70 eV at 300 K. The two states' parabolas cross 0.55 eV up, which is the classical barrier to capture without light. Any error in HSE06's gap passes into these energies. Stiff modes rule the phonons' mean energy, so the Huang–Rhys factor is a lower bound. This isn't the light of a transition within Er's own d or f shells, which wasn't calculated. The electron is taken from its band's edge, though by this method it first traps itself in this crystal, by 0.46 eV, which would lower the zero-phonon line by as much. In our tests in GaN, this method's emission peaks were 0.15 to 0.9 eV too low.", "By this method a hole also traps itself in the perfect crystal, by 0.71 eV, so no more than the rest of its depth binds it to the defect.", "O₂ is taken as no richer than at 1000 K and 1 bar, and all else is at 0 K. With the Fermi level less than 0.45 eV above the valence-band top, or less than 0.54 eV below the conduction-band bottom, its energy is below zero, so it would form until it had pushed the Fermi level back."]}, "run_times": {"this_property": ["Our DFT code, r²SCAN single point (48 atoms, 3×3×3 k-mesh): 22 s on 4 vCPUs (Intel Xeon).", "Our DFT code, HSE06 single point (48 atoms, 2×2×2 k-mesh): 2.0 min on 16 vCPUs (Intel Xeon).", "Our DFT code, r²SCAN single point with band energies (48 atoms, 3×3×3 k-mesh, bands at 4 k-points): 21 s on 16 vCPUs (AMD EPYC).", "Our DFT code, r²SCAN DFPT Γ-point phonons, permittivity and Born charges with their ground state (48 atoms, 3×3×3 k-mesh, further k-points of its own for the field's response): 3.2 min on 16 vCPUs (AMD EPYC).", "pydefect, finite-size charge corrections, 26 runs: 1 to 4 s each on 4 vCPUs (AMD EPYC), summing to 58 s.", "Its runs, timed or not, include those on the perfect crystal, and any on an element, but not those behind its hull of competing phases."]}}